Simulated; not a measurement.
{"formula": "(VO)2(SeO3)3", "space_group": "P2_1/c", "property": "Bader charges", "method": {"name": "r²SCAN, with Bader's analysis of the density", "program": "our DFT code", "known_error": "In our tests on over 100 crystals, our DFT code's and VASP's mean charges of an element differed by 0.01 e in the median, and by about 0.3 e at most, in perchlorates, where our DFT code's match a calculation with all the electrons."}, "notes": ["Sites are numbered by element in the order of the structure's list, and are given only where an element's atoms differ by 0.05 e or more.", "A Bader charge is not an oxidation state: in a salt it's usually smaller, and in an alloy it also counts how the atoms share the space.", "Our own script averages the atoms' charges, and gives any maximum of the density on a bond between two like atoms of a non-metal or metalloid to those atoms.", "The remaining notes are on the crystal's structure and ground state.", "In our tests on thirteen oxides of pentavalent V, the gap in r²SCAN was from 13% narrower than the measured one to 30% wider, and more often wider."], "structure": {"cell": {"a": 15.101, "b": 6.348, "c": 9.246, "beta": 93.2}, "sites": [["V", "4e", 0.0867, 0.0176, 0.3583], ["V", "4e", 0.3406, 0.5516, 0.6494], ["Se", "4e", 0.1167, 0.5093, 0.2857], ["Se", "4e", 0.2995, 0.1356, 0.4634], ["Se", "4e", 0.447, 0.645, 0.3646], ["O", "4e", 0.0394, 0.5103, 0.1387], ["O", "4e", 0.0755, 0.1841, 0.8905], ["O", "4e", 0.0847, 0.7173, 0.3859], ["O", "4e", 0.109, 0.0274, 0.1962], ["O", "4e", 0.1955, 0.0256, 0.4661], ["O", "4e", 0.2742, 0.1078, 0.0057], ["O", "4e", 0.2739, 0.7224, 0.7031], ["O", "4e", 0.3113, 0.1767, 0.283], ["O", "4e", 0.385, 0.727, 0.5065], ["O", "4e", 0.4387, 0.6121, 0.7766], ["O", "4e", 0.449, 0.1678, 0.0663]], "relaxed_in": "r²SCAN", "starting_structure": "a calculated one from the Materials Project"}, "values": {"mean_charges_e": {"V": 2.32, "Se": 2.16, "O": -1.01}, "charges_of_unlike_sites_e": {"O1": -1.09, "O2": -1.05, "O3": -1.06, "O4": -0.65, "O5": -1.08, "O6": -1.07, "O7": -0.73, "O8": -1.09, "O9": -1.07, "O10": -1.07, "O11": -1.14}, "mean_basin_volumes_Å3": {"V": 6.7, "Se": 14.9, "O": 14.8}}, "ground_state": {"method": "r²SCAN", "program": "our DFT code", "energy_above_hull_meV_per_atom": 0, "magnetic_order": "none"}, "run_times": {"this_property": ["Our DFT code, r²SCAN single point with Bader charges (64 atoms, 50 k-points): 60 s on 16 vCPUs (AMD EPYC)."]}}